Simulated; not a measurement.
{"formula": "Hf2IrSi2", "space_group": "Immm", "property": "orbital make-up of the electronic states", "method": {"name": "r²SCAN, with Löwdin's projections of the states", "program": "our DFT code", "known_error": "In our tests on 61 crystals, our DFT code and VASP agreed within 0.05 eV on a centre and 1 point on a share nine times in ten, but another choice of orbitals often changes a share by 10 to 60% of itself, and typically moves a centre by 0.1 eV, or by 0.3 for an early metal's d and 0.7 for a metal's p."}, "notes": ["Our DFT code projects the states on free atoms' orbitals, made orthogonal by Löwdin's method, and our own script averages over energy, so counts and shares are approximate.", "A shell's centre is the mean energy of the middle 80% of its filled states, over all its element's atoms, and its marks are the means around their 10% and 90% points. Its count includes its share of the bonds, so a formally empty shell has one too.", "Energies are from the Fermi level, and states are counted down to −12 eV, or −17 for Hf 5d and Si 3p. A shell may have gaps between its marks, so its centre is a mean and needn't be a level. Weight in a distant band can pull a mark far out, and the centre too.", "Densities of states are of both spins, and are converged to about 5%, except beside narrow peaks and in dips. Those at the Fermi level are averaged over about 0.1 eV, so beside a steep edge they take in its tail.", "The rest of the states lies in shells that aren't named, such as most elements' outer s, or in no orbital, as between the atoms. Most metals' empty p shells aren't projected on, so their neighbours' counts and shares take in part of that weight.", "These states are calculated without spin–orbit coupling, which would split Hf 5d and Ir 5d."], "structure": {"cell": {"a": 3.769, "b": 5.283, "c": 8.151}, "sites": [["Hf", "4i", 0, 0, 0.2931], ["Ir", "2b", 0, 0.5, 0.5], ["Si", "4g", 0, 0.2763, 0]], "relaxed_in": "r²SCAN", "starting_structure": "a calculated one from the Alexandria database"}, "values": {"filled_shells": {"Hf 5d": {"electrons_per_atom": 3.2, "centre_eV": -2.68, "lower_mark_eV": -7.2, "upper_mark_eV": -0.5}, "Ir 5d": {"electrons_per_atom": 8.0, "centre_eV": -3.83, "lower_mark_eV": -6.3, "upper_mark_eV": -1.4}, "Si 3p": {"electrons_per_atom": 2.9, "centre_eV": -4.41, "lower_mark_eV": -8.1, "upper_mark_eV": -1.5}}, "states_at_the_fermi_level_per_eV_per_atom": 0.52, "mean_states_per_eV_per_atom_in_ranges_from_the_fermi_level": {"−1.5 to 0 eV": 0.52, "−0.3 to 0 eV": 0.47, "0 to 0.3 eV": 0.51, "0 to 1.5 eV": 0.41}, "shares_at_the_fermi_level_percent": {"Hf 5d": 59, "Ir 5d": 24, "Si 3p": 9, "the rest": 7}, "states_at_the_fermi_level_per_eV_per_atom_of_its_element": {"Hf 5d": 0.77, "Ir 5d": 0.63, "Si 3p": 0.12}}, "ground_state": {"method": "r²SCAN", "program": "our DFT code", "energy_above_hull_meV_per_atom": 45, "magnetic_order": "none"}, "notes_on_the_results": {"notes": ["Within 1.5 eV of the Fermi level the density of states, per eV and atom and averaged over about 0.1 eV, is highest (0.67) at the lower end of that range. Within 1.5 eV of the Fermi level it is lowest (0.23) at the upper end of that range.", "The remaining notes are on the crystal's structure and ground state.", "The crystal lies 45 meV per atom above another structure of this formula, one from Alexandria in space group P4/mbm."]}, "run_times": {"this_property": ["Our DFT code, r²SCAN single point with density of states (5 atoms, 12×12×12 k-mesh, 21×21×21 k-mesh for the density of states): 41 s on 16 vCPUs (Intel Xeon)."]}}